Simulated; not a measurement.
{"material": "Na on AlP(001)", "family": "semiconductors under one contact", "design": {"semiconductor": "AlP", "face": "(001)", "contact": "Na"}, "name": "Na on AlP(001)", "semiconductor": "AlP", "semiconductor_face": "(001)", "contact": "Na", "contact_structure": "bcc", "contact_space_group": "Im-3m", "spin": "none, so any magnetic order is left out", "terminating_element": null, "segregated_element": null, "method": "Periodic cells of alternating semiconductor and contact, each with two interfaces and its own orientation of the contact, which takes the strain. The learned potential PET-MAD chose each cell's endings and arrangement. Our DFT code then relaxed all but the semiconductor's middle in r²SCAN (PAW, 480 eV). A barrier joins r²SCAN's Fermi level to the bulk's HSE06 band edges through the electrostatic potential in that middle, with spin–orbit coupling in the valence edge. It and the interface energy are means of the cell's two interfaces. The interface energy is against the bulk semiconductor and the strained contact, whose strain energy is the learned potential's, at the chemical potentials given, which are in the middle of any range that is left free, and against the pure element for any added atoms. That with no reservoir has each cell at the potentials that favour it least, of those that the two crystals allow. A relaxation has settled once its forces are under 0.12 eV/Å and the next step promises under 0.03 eV, or once they are under 0.35 eV/Å and two steps have gained under 0.03 eV.", "check_against_measurements": {"summary": "The calculated electron barriers were compared with 84 published values, for cleanly laid metals and a few silicides on 16 semiconductors, and their difference between two semiconductors under one contact was 0.42 eV off (root mean square), or 0.38 eV without two partly finished cases. Diamond, SiC, GaN and ZnO were then set aside, as their barriers had been 0.6 to 1.2 eV off in separate checks of changing the contact, and on the other eleven it was 0.30 eV off, against 0.58 eV for predicting none, with barriers that were 0.16 eV too low on average, and nearly 0.4 eV on ZnS, ZnTe and CdTe. The difference between two contacts on one III–V crystal was worse than predicting none, and so was that between two nitrides or other such compounds on Si or Ge. On Ge, counting a later comparison, six of the seven contacts that were calculated under 0.35 eV measure 0.49 to 0.60. The ordered alloys, InAs, GaSb, AlSb, AlP, BP, BAs, BeTe, CdSe, the polar faces of CdS, compound contacts on any of these but Si and Ge, hole barriers, interface energies and the effect of changing the face are unchecked.", "properties": {"electron barrier": {"bar": "missed, with an error in a change of 0.42 eV, against a bar of 0.40 and 1.50 for predicting no change, once two partly finished cases are counted", "least_change_taken_as_resolved": "0.45 eV"}}, "failed": {"a barrier's change between two contacts on one III–V crystal": "an error in a change of 0.22 eV, against a bar of 0.40 and 0.17 for predicting no change", "a barrier's change between two nitrides or other such compounds on Si or Ge": "an error in a change of 0.36 eV, against a bar of 0.40 and 0.26 for predicting no change"}}, "notes": ["every interface is clean and at 0 K; the search lets the outer 3 to 4 Å of each crystal mix, which for a reactive metal can take up most or all of the contact, as that may be only 11 Å thick", "the search is short and can miss the lowest arrangement, and the barriers have no image lowering or band bending", "the k-mesh is shifted to leave out the zone's centre, so states at a band's very edge aren't sampled; a negative barrier means that the Fermi level lies in the band, and its size is rough", "VASP supplied the band edges' small steps from the k-mesh to the true extrema, and the spin–orbit shift"], "caution": "Some of these results are doubtful; see the notes after them.", "electron_barrier_eV": 0.83, "hole_barrier_eV": 1.43, "hse06_band_gap_eV": 2.26, "interface_energy_J_per_m2": 0.12, "interface_energy_with_no_reservoir_J_per_m2": 0.6, "values_are": "means over the cells", "cells_without_a_result": 0, "barrier_standard_error_eV": 0.21, "barrier_standard_error_is": "from these cells' scatter", "chemical_potentials_against_the_elements_eV": {"Al": -0.75, "P": -0.75, "Na": 0.0}, "cells": [{"contact_face": "(100)", "contact_strains_percent": [2.4, 2.4], "area_angstrom2": 74.9, "formula": "Al45Na28P52", "electron_barrier_eV": 1.04, "hole_barrier_eV": 1.22, "interface_energy_J_per_m2": 0.09, "k_mesh": [4, 4, 1], "largest_force_eV_per_angstrom": 0.043, "relaxation_settled": true, "thickest_mixed_layer_angstrom": 1.3, "contact_atoms": 28, "contact_atoms_over_3.6_angstrom_from_the_semiconductors": 10, "structure_from_the_learned_potential": {"lattice_angstrom": [[3.869, 7.738, 0.0], [-7.738, 3.869, 0.0], [-0.399, -4.523, 38.976]], "species": ["Na", "Na", "Na", "P", "Na", "Na", "Na", "Na", "Na", "P", "P", "P", "P", "P", "Al", "Al", "Al", "Al", "Al", "P", "P", "P", "P", "P", "Al", "Al", "Al", "Al", "Al", "P", "P", "P", "P", "P", "Al", "Al", "Al", "Al", "Al", "P", "P", "P", "P", "P", "Al", "Al", "Al", "Al", "Al", "P", "P", "P", "P", "P", "Al", "Al", "Al", "Al", "Al", "P", "P", "P", "P", "P", "Al", "Al", "Al", "Al", "Al", "P", "P", "P", "P", "P", "Al", "Al", "Al", "Al", "Al", "P", "P", "P", "P", "P", "Al", "Al", "Al", "Al", "Al", "P", "P", "P", "P", "P", "Al", "Al", "Al", "Al", "Al", "P", "P", "P", "P", "P", "Na", "Na", "Na", "Na", "Na", "P", "Na", "Na", "Na", "Na", "Na", "Na", "Na", "Na", "Na", "Na", "Na", "Na", "Na", "Na", "Na"], "cartesian_positions_angstrom": [[2.825, 7.686, -16.16], [-1.753, 8.703, -16.021], [1.326, 3.215, -15.96], [-5.986, 3.67, -15.086], [-3.36, 2.169, -14.351], [-3.96, 5.656, -14.21], [-4.282, 9.55, -14.171], [0.016, 5.891, -14.049], [-0.039, 1.848, -13.745], [1.901, 7.745, -13.177], [-5.815, 7.574, -13.146], [-1.875, 4.097, -13.145], [-1.918, 8.439, -12.999], [-5.813, 3.038, -12.93], [-3.958, 7.778, -11.679], [0.013, 3.919, -11.688], [0.091, 7.878, -11.654], [-3.666, 3.801, -11.651], [3.681, 7.571, -11.612], [0.012, 1.894, -10.36], [-3.87, 5.794, -10.355], [-0.004, 5.87, -10.32], [-3.808, 1.966, -10.182], [-3.932, 9.612, -10.174], [-5.803, 5.793, -8.959], [-1.939, 5.812, -8.948], [-1.859, 1.929, -8.873], [-1.932, 9.678, -8.878], [1.865, 5.81, -8.854], [-1.911, 3.888, -7.543], [1.912, 3.842, -7.542], [-5.801, 3.886, -7.536], [-1.941, 7.728, -7.538], [1.937, 7.744, -7.497], [-0.01, 7.74, -6.154], [-3.857, 3.87, -6.17], [-3.881, 7.737, -6.169], [0.009, 0.001, -6.151], [0.0, 3.868, -6.154], [0.0, 9.673, -4.788], [-3.869, 5.804, -4.788], [-3.869, 9.673, -4.788], [0.0, 1.935, -4.788], [0.0, 5.804, -4.788], [1.935, 5.804, -3.42], [-1.935, 1.935, -3.42], [-1.935, 5.804, -3.42], [-1.935, 9.673, -3.42], [-5.804, 5.804, -3.42], [1.935, 7.738, -2.052], [-1.935, 3.869, -2.052], [-1.935, 7.738, -2.052], [-5.804, 3.869, -2.052], [1.935, 3.869, -2.052], [-3.869, 7.738, -0.684], [0.0, 0.0, -0.684], [0.0, 3.869, -0.684], [0.0, 7.738, -0.684], [-3.869, 3.869, -0.684], [-3.869, 9.673, 0.684], [0.0, 1.935, 0.684], [0.0, 5.804, 0.684], [-3.869, 1.935, 0.684], [-3.869, 5.804, 0.684], [-1.935, 5.804, 2.052], [-1.935, 9.673, 2.052], [-5.804, 5.804, 2.052], [1.935, 5.804, 2.052], [-1.935, 1.935, 2.052], [-1.935, 7.738, 3.42], [-5.804, 3.869, 3.42], [1.935, 3.869, 3.42], [1.935, 7.738, 3.42], [-1.935, 3.869, 3.42], [0.0, 3.869, 4.788], [0.0, 7.738, 4.788], [-3.869, 3.869, 4.788], [-3.869, 7.738, 4.788], [0.0, 0.0, 4.788], [-0.018, 5.819, 6.165], [-3.845, 1.918, 6.163], [-3.858, 5.803, 6.165], [-3.876, 9.675, 6.135], [-0.014, 1.933, 6.165], [-1.937, 9.605, 7.484], [-5.807, 5.804, 7.508], [1.934, 5.875, 7.505], [-1.939, 5.798, 7.572], [-1.926, 1.934, 7.58], [-5.741, 3.805, 8.805], [1.898, 3.926, 8.815], [-1.997, 7.734, 8.943], [-1.93, 3.865, 8.975], [1.976, 7.751, 8.987], [-3.702, 11.417, 10.239], [-4.005, 7.822, 10.278], [0.055, 4.067, 10.276], [-0.048, 7.76, 10.313], [-3.906, 3.777, 10.31], [0.826, 1.917, 11.564], [-4.566, 5.818, 11.629], [-0.24, 5.865, 11.76], [-3.695, 1.927, 11.784], [-3.875, 9.631, 11.801], [2.019, 7.688, 12.377], [-1.997, 7.774, 12.688], [-5.683, 3.461, 12.809], [-1.788, 3.824, 12.888], [1.685, 4.377, 12.943], [0.192, 1.738, 13.72], [0.764, 9.123, 14.608], [-4.832, 6.044, 14.627], [-3.811, 10.472, 14.797], [-2.185, 7.481, 16.804], [1.142, 5.528, 16.655], [-4.344, 3.669, 16.996], [-0.172, 2.026, 16.52], [-5.132, 6.812, 18.873], [-1.406, 4.574, 18.997], [-3.526, 10.284, 18.691], [0.738, 8.537, 18.578], [-0.303, 1.65, 20.724], [-4.565, 3.594, 20.571], [1.417, 5.935, 20.917], [-2.04, 7.456, 21.142]]}, "structure_relaxed_in_r2scan": {"lattice_angstrom": [[3.869, 7.738, 0.0], [-7.738, 3.869, 0.0], [-0.412, -4.54, 39.134]], "species": ["Na", "Na", "Na", "P", "Na", "Na", "Na", "Na", "Na", "P", "P", "P", "P", "P", "Al", "Al", "Al", "Al", "Al", "P", "P", "P", "P", "P", "Al", "Al", "Al", "Al", "Al", "P", "P", "P", "P", "P", "Al", "Al", "Al", "Al", "Al", "P", "P", "P", "P", "P", "Al", "Al", "Al", "Al", "Al", "P", "P", "P", "P", "P", "Al", "Al", "Al", "Al", "Al", "P", "P", "P", "P", "P", "Al", "Al", "Al", "Al", "Al", "P", "P", "P", "P", "P", "Al", "Al", "Al", "Al", "Al", "P", "P", "P", "P", "P", "Al", "Al", "Al", "Al", "Al", "P", "P", "P", "P", "P", "Al", "Al", "Al", "Al", "Al", "P", "P", "P", "P", "P", "Na", "Na", "Na", "Na", "Na", "P", "Na", "Na", "Na", "Na", "Na", "Na", "Na", "Na", "Na", "Na", "Na", "Na", "Na", "Na", "Na"], "cartesian_positions_angstrom": [[2.819, 7.688, -16.195], [-1.779, 8.69, -16.04], [1.366, 3.265, -15.976], [-5.998, 3.648, -15.078], [-3.352, 2.166, -14.364], [-3.979, 5.629, -14.217], [-4.294, 9.541, -14.174], [0.022, 5.892, -14.084], [-0.026, 1.834, -13.752], [1.906, 7.741, -13.15], [-5.815, 7.556, -13.114], [-1.872, 4.11, -13.133], [-1.913, 8.458, -12.985], [-5.815, 3.065, -12.924], [-3.949, 7.778, -11.669], [0.012, 3.921, -11.679], [0.09, 7.874, -11.646], [-3.666, 3.81, -11.64], [3.688, 7.576, -11.595], [0.011, 1.9, -10.351], [-3.866, 5.798, -10.341], [-0.005, 5.869, -10.311], [-3.81, 1.968, -10.182], [-3.925, 9.61, -10.167], [-5.803, 5.797, -8.956], [-1.936, 5.809, -8.942], [-1.86, 1.929, -8.874], [-1.929, 9.677, -8.877], [1.868, 5.809, -8.856], [-1.914, 3.886, -7.539], [1.914, 3.844, -7.538], [-5.799, 3.886, -7.538], [-1.938, 7.728, -7.535], [1.94, 7.742, -7.498], [-0.006, 7.74, -6.154], [-3.858, 3.87, -6.169], [-3.879, 7.737, -6.169], [0.012, -0.0, -6.152], [-0.0, 3.868, -6.153], [0.0, 9.673, -4.788], [-3.869, 5.804, -4.788], [-3.869, 9.673, -4.788], [0.0, 1.935, -4.788], [0.0, 5.804, -4.788], [1.935, 5.804, -3.42], [-1.935, 1.935, -3.42], [-1.935, 5.804, -3.42], [-1.935, 9.673, -3.42], [-5.804, 5.804, -3.42], [1.935, 7.738, -2.052], [-1.935, 3.869, -2.052], [-1.935, 7.738, -2.052], [-5.804, 3.869, -2.052], [1.935, 3.869, -2.052], [-3.869, 7.738, -0.684], [0.0, 0.0, -0.684], [0.0, 3.869, -0.684], [0.0, 7.738, -0.684], [-3.869, 3.869, -0.684], [-3.869, 9.673, 0.684], [0.0, 1.935, 0.684], [0.0, 5.804, 0.684], [-3.869, 1.935, 0.684], [-3.869, 5.804, 0.684], [-1.935, 5.804, 2.052], [-1.935, 9.673, 2.052], [-5.804, 5.804, 2.052], [1.935, 5.804, 2.052], [-1.935, 1.935, 2.052], [-1.935, 7.738, 3.42], [-5.804, 3.869, 3.42], [1.935, 3.869, 3.42], [1.935, 7.738, 3.42], [-1.935, 3.869, 3.42], [0.0, 3.869, 4.788], [0.0, 7.738, 4.788], [-3.869, 3.869, 4.788], [-3.869, 7.738, 4.788], [0.0, 0.0, 4.788], [-0.015, 5.817, 6.162], [-3.842, 1.919, 6.16], [-3.856, 5.804, 6.162], [-3.873, 9.675, 6.136], [-0.014, 1.934, 6.164], [-1.933, 9.605, 7.482], [-5.804, 5.807, 7.504], [1.936, 5.874, 7.503], [-1.936, 5.8, 7.565], [-1.926, 1.932, 7.578], [-5.735, 3.809, 8.792], [1.904, 3.925, 8.809], [-1.992, 7.732, 8.935], [-1.929, 3.869, 8.961], [1.974, 7.748, 8.977], [-3.701, 11.421, 10.219], [-3.996, 7.823, 10.269], [0.055, 4.066, 10.258], [-0.046, 7.754, 10.304], [-3.904, 3.783, 10.295], [0.808, 1.916, 11.54], [-4.587, 5.821, 11.596], [-0.241, 5.863, 11.746], [-3.673, 1.925, 11.751], [-3.858, 9.637, 11.774], [2.034, 7.693, 12.373], [-1.987, 7.775, 12.718], [-5.663, 3.449, 12.806], [-1.76, 3.794, 12.863], [1.704, 4.38, 12.945], [0.216, 1.734, 13.691], [0.748, 9.145, 14.617], [-4.8, 6.014, 14.595], [-3.827, 10.475, 14.791], [-2.21, 7.493, 16.733], [1.092, 5.53, 16.581], [-4.354, 3.693, 17.011], [-0.15, 2.042, 16.468], [-5.149, 6.832, 18.914], [-1.401, 4.577, 19.041], [-3.566, 10.295, 18.698], [0.755, 8.535, 18.573], [-0.312, 1.636, 20.866], [-4.588, 3.59, 20.631], [1.416, 5.97, 21.035], [-2.019, 7.448, 21.307]]}}, {"contact_face": "(211)", "contact_strains_percent": [5.8, -2.8], "area_angstrom2": 89.8, "formula": "Al54Na31P60", "electron_barrier_eV": 0.62, "hole_barrier_eV": 1.64, "interface_energy_J_per_m2": 0.16, "rough_electron_barriers_at_the_semiconductors_upper_and_lower_faces_from_the_field_in_its_middle_eV": [0.87, 0.37], "k_mesh": [4, 2, 1], "largest_force_eV_per_angstrom": 0.059, "relaxation_settled": true, "thickest_mixed_layer_angstrom": 0.5, "contact_atoms": 31, "contact_atoms_over_3.6_angstrom_from_the_semiconductors": 14, "structure_from_the_learned_potential": {"lattice_angstrom": [[7.738, 0.0, 0.0], [0.0, 11.608, 0.0], [-2.391, -3.745, 37.677]], "species": ["Na", "Na", "Na", "Na", "Na", "Na", "Na", "Na", "P", "P", "P", "P", "P", "P", "Al", "Al", "Al", "Al", "Al", "Al", "P", "P", "P", "P", "P", "P", "Al", "Al", "Al", "Al", "Al", "Al", "P", "P", "P", "P", "P", "P", "Al", "Al", "Al", "Al", "Al", "Al", "P", "P", "P", "P", "P", "P", "Al", "Al", "Al", "Al", "Al", "Al", "P", "P", "P", "P", "P", "P", "Al", "Al", "Al", "Al", "Al", "Al", "P", "P", "P", "P", "P", "P", "Al", "Al", "Al", "Al", "Al", "Al", "P", "P", "P", "P", "P", "P", "Al", "Al", "Al", "Al", "Al", "Al", "P", "P", "P", "P", "P", "P", "Al", "Al", "Al", "Al", "Al", "Al", "P", "P", "P", "P", "P", "P", "Al", "Al", "Al", "Al", "Al", "Al", "Na", "P", "P", "P", "P", "P", "P", "Na", "Na", "Na", "Na", "Na", "Na", "Na", "Na", "Na", "Na", "Na", "Na", "Na", "Na", "Na", "Na", "Na", "Na", "Na", "Na", "Na", "Na"], "cartesian_positions_angstrom": [[1.533, 7.744, -16.077], [5.401, 7.744, -16.077], [0.05, 1.941, -14.887], [3.916, 1.942, -14.889], [7.69, 9.956, -13.927], [3.821, 9.957, -13.927], [3.817, 5.526, -13.933], [7.688, 5.526, -13.933], [1.922, 7.74, -13.28], [5.791, 7.74, -13.279], [1.946, 0.774, -12.927], [5.814, 0.774, -12.928], [5.816, 3.101, -12.927], [1.947, 3.101, -12.927], [3.86, 7.74, -11.846], [7.73, 7.74, -11.846], [3.88, 0.272, -11.513], [0.01, 0.271, -11.513], [3.88, 3.602, -11.513], [0.011, 3.602, -11.514], [7.736, 5.755, -10.455], [7.736, 9.725, -10.457], [3.868, 9.725, -10.457], [3.869, 5.755, -10.456], [3.875, 1.936, -9.935], [0.005, 1.936, -9.935], [1.934, 9.698, -9.015], [1.934, 5.78, -9.014], [5.803, 5.782, -9.012], [5.803, 9.698, -9.014], [5.808, 1.934, -8.644], [1.939, 1.935, -8.645], [1.935, 7.739, -7.644], [5.805, 7.74, -7.641], [1.935, 3.95, -7.481], [5.805, 11.526, -7.48], [1.935, 11.526, -7.481], [5.804, 3.95, -7.481], [3.87, -0.024, -6.126], [3.87, 3.894, -6.126], [3.869, 7.739, -6.212], [0.001, -0.024, -6.126], [0.001, 3.894, -6.126], [0.002, 7.739, -6.211], [3.869, 1.935, -4.788], [3.869, 5.804, -4.788], [3.869, 9.673, -4.788], [0.0, 1.935, -4.788], [0.0, 5.804, -4.788], [0.0, 9.673, -4.788], [5.804, 9.673, -3.42], [5.804, 1.935, -3.42], [5.804, 5.804, -3.42], [1.935, 9.673, -3.42], [1.935, 1.935, -3.42], [1.935, 5.804, -3.42], [5.804, 11.608, -2.052], [5.804, 3.869, -2.052], [5.804, 7.738, -2.052], [1.935, 11.608, -2.052], [1.935, 3.869, -2.052], [1.935, 7.738, -2.052], [0.0, 7.738, -0.684], [0.0, 0.0, -0.684], [0.0, 3.869, -0.684], [3.869, 7.738, -0.684], [3.869, 0.0, -0.684], [3.869, 3.869, -0.684], [0.0, 9.673, 0.684], [0.0, 1.935, 0.684], [0.0, 5.804, 0.684], [3.869, 9.673, 0.684], [3.869, 1.935, 0.684], [3.869, 5.804, 0.684], [1.935, 5.804, 2.052], [1.935, 9.673, 2.052], [1.935, 1.935, 2.052], [5.804, 5.804, 2.052], [5.804, 9.673, 2.052], [5.804, 1.935, 2.052], [1.935, 7.738, 3.42], [1.935, 11.608, 3.42], [1.935, 3.869, 3.42], [5.804, 7.738, 3.42], [5.804, 11.608, 3.42], [5.804, 3.869, 3.42], [3.869, 3.869, 4.788], [3.869, 7.738, 4.788], [3.869, 0.0, 4.788], [7.738, 3.869, 4.788], [7.738, 7.738, 4.788], [7.738, 0.0, 4.788], [3.842, 5.811, 6.155], [3.849, 9.671, 6.171], [3.842, 1.928, 6.154], [7.765, 5.81, 6.156], [7.759, 9.671, 6.172], [7.766, 1.928, 6.155], [5.804, 1.972, 7.458], [5.803, 5.768, 7.46], [5.803, 9.669, 7.501], [1.935, 5.83, 7.582], [1.935, 1.906, 7.581], [1.936, 9.671, 7.59], [5.805, 0.048, 8.79], [5.803, 7.686, 8.801], [5.798, 3.87, 8.845], [1.932, 3.868, 8.894], [1.937, 11.563, 9.054], [1.936, 7.78, 9.062], [7.712, 3.869, 10.234], [3.887, 3.867, 10.24], [4.028, 0.151, 10.315], [7.583, 0.147, 10.315], [7.584, 7.584, 10.328], [4.026, 7.578, 10.329], [1.941, 9.682, 11.242], [4.661, 9.673, 11.679], [6.957, 9.672, 11.687], [7.707, 1.998, 11.729], [3.876, 1.994, 11.739], [7.704, 5.729, 11.748], [3.882, 5.73, 11.756], [1.932, 3.865, 12.379], [5.804, 3.856, 12.499], [5.793, 0.528, 13.041], [5.79, 7.222, 13.062], [1.907, 6.967, 13.21], [1.904, 0.815, 13.235], [3.95, 4.056, 15.06], [3.954, 9.712, 14.744], [0.11, 4.05, 15.052], [0.096, 9.712, 14.798], [2.672, 1.088, 16.751], [2.602, 6.886, 16.787], [6.541, 1.123, 16.705], [6.469, 6.844, 16.77], [1.476, 9.808, 18.348], [1.232, 3.979, 18.462], [5.36, 9.809, 18.314], [5.093, 3.971, 18.474], [-0.12, 7.201, 20.164], [-0.136, 0.793, 20.153], [3.751, 7.21, 20.173], [3.738, 0.776, 20.176]]}, "structure_relaxed_in_r2scan": {"lattice_angstrom": [[7.738, 0.0, 0.0], [0.0, 11.608, 0.0], [-2.386, -3.737, 37.749]], "species": ["Na", "Na", "Na", "Na", "Na", "Na", "Na", "Na", "P", "P", "P", "P", "P", "P", "Al", "Al", "Al", "Al", "Al", "Al", "P", "P", "P", "P", "P", "P", "Al", "Al", "Al", "Al", "Al", "Al", "P", "P", "P", "P", "P", "P", "Al", "Al", "Al", "Al", "Al", "Al", "P", "P", "P", "P", "P", "P", "Al", "Al", "Al", "Al", "Al", "Al", "P", "P", "P", "P", "P", "P", "Al", "Al", "Al", "Al", "Al", "Al", "P", "P", "P", "P", "P", "P", "Al", "Al", "Al", "Al", "Al", "Al", "P", "P", "P", "P", "P", "P", "Al", "Al", "Al", "Al", "Al", "Al", "P", "P", "P", "P", "P", "P", "Al", "Al", "Al", "Al", "Al", "Al", "P", "P", "P", "P", "P", "P", "Al", "Al", "Al", "Al", "Al", "Al", "Na", "P", "P", "P", "P", "P", "P", "Na", "Na", "Na", "Na", "Na", "Na", "Na", "Na", "Na", "Na", "Na", "Na", "Na", "Na", "Na", "Na", "Na", "Na", "Na", "Na", "Na", "Na"], "cartesian_positions_angstrom": [[1.622, 7.745, -16.111], [5.468, 7.742, -16.105], [0.064, 1.941, -14.984], [3.919, 1.941, -14.971], [7.673, 9.963, -14.038], [3.8, 9.96, -14.034], [3.796, 5.523, -14.039], [7.67, 5.52, -14.043], [1.911, 7.741, -13.258], [5.783, 7.742, -13.258], [1.948, 0.778, -12.894], [5.816, 0.778, -12.898], [5.816, 3.096, -12.898], [1.948, 3.096, -12.894], [3.853, 7.74, -11.859], [7.722, 7.741, -11.856], [3.882, 0.255, -11.508], [0.011, 0.255, -11.509], [3.882, 3.618, -11.508], [0.011, 3.619, -11.509], [7.736, 5.766, -10.438], [7.736, 9.715, -10.438], [3.865, 9.714, -10.439], [3.865, 5.767, -10.439], [3.877, 1.937, -9.934], [0.007, 1.937, -9.936], [1.932, 9.693, -9.018], [1.933, 5.786, -9.018], [5.802, 5.785, -9.02], [5.802, 9.693, -9.019], [5.811, 1.936, -8.654], [1.941, 1.936, -8.654], [1.934, 7.739, -7.635], [5.804, 7.738, -7.637], [1.935, 3.954, -7.481], [5.804, 11.525, -7.482], [1.935, 11.525, -7.481], [5.805, 3.955, -7.481], [3.87, -0.023, -6.13], [3.87, 3.892, -6.13], [3.87, 7.738, -6.211], [0.001, -0.023, -6.13], [0.001, 3.892, -6.13], [-0.001, 7.738, -6.211], [3.869, 1.935, -4.788], [3.869, 5.804, -4.788], [3.869, 9.673, -4.788], [0.0, 1.935, -4.788], [0.0, 5.804, -4.788], [0.0, 9.673, -4.788], [5.804, 9.673, -3.42], [5.804, 1.935, -3.42], [5.804, 5.804, -3.42], [1.935, 9.673, -3.42], [1.935, 1.935, -3.42], [1.935, 5.804, -3.42], [5.804, 11.608, -2.052], [5.804, 3.869, -2.052], [5.804, 7.738, -2.052], [1.935, 11.608, -2.052], [1.935, 3.869, -2.052], [1.935, 7.738, -2.052], [0.0, 7.738, -0.684], [0.0, 0.0, -0.684], [0.0, 3.869, -0.684], [3.869, 7.738, -0.684], [3.869, 0.0, -0.684], [3.869, 3.869, -0.684], [0.0, 9.673, 0.684], [0.0, 1.935, 0.684], [0.0, 5.804, 0.684], [3.869, 9.673, 0.684], [3.869, 1.935, 0.684], [3.869, 5.804, 0.684], [1.935, 5.804, 2.052], [1.935, 9.673, 2.052], [1.935, 1.935, 2.052], [5.804, 5.804, 2.052], [5.804, 9.673, 2.052], [5.804, 1.935, 2.052], [1.935, 7.738, 3.42], [1.935, 11.608, 3.42], [1.935, 3.869, 3.42], [5.804, 7.738, 3.42], [5.804, 11.608, 3.42], [5.804, 3.869, 3.42], [3.869, 3.869, 4.788], [3.869, 7.738, 4.788], [3.869, 0.0, 4.788], [7.738, 3.869, 4.788], [7.738, 7.738, 4.788], [7.738, 0.0, 4.788], [3.841, 5.81, 6.149], [3.851, 9.67, 6.164], [3.841, 1.928, 6.149], [7.767, 5.81, 6.15], [7.758, 9.671, 6.165], [7.768, 1.928, 6.149], [5.804, 1.971, 7.467], [5.804, 5.764, 7.468], [5.804, 9.666, 7.509], [1.935, 5.828, 7.589], [1.935, 1.908, 7.588], [1.936, 9.666, 7.591], [5.806, 0.042, 8.787], [5.806, 7.684, 8.801], [5.802, 3.868, 8.848], [1.935, 3.869, 8.889], [1.937, 11.562, 9.033], [1.938, 7.773, 9.048], [7.722, 3.865, 10.246], [3.885, 3.863, 10.25], [4.027, 0.16, 10.313], [7.587, 0.158, 10.312], [7.588, 7.566, 10.33], [4.027, 7.563, 10.331], [1.943, 9.684, 11.227], [4.669, 9.669, 11.651], [6.957, 9.669, 11.653], [7.715, 1.994, 11.714], [3.884, 1.991, 11.721], [7.713, 5.723, 11.741], [3.894, 5.723, 11.744], [1.939, 3.855, 12.369], [5.81, 3.839, 12.485], [5.796, 0.537, 13.042], [5.801, 7.204, 13.064], [1.925, 6.95, 13.218], [1.914, 0.831, 13.248], [3.959, 4.119, 15.034], [3.916, 9.7, 14.684], [0.12, 4.121, 15.025], [0.116, 9.696, 14.717], [2.701, 1.106, 16.709], [2.58, 6.908, 16.766], [6.57, 1.152, 16.67], [6.45, 6.855, 16.772], [1.446, 9.829, 18.32], [1.25, 3.976, 18.504], [5.33, 9.832, 18.316], [5.096, 3.965, 18.524], [-0.165, 7.219, 20.236], [-0.194, 0.787, 20.236], [3.723, 7.223, 20.237], [3.692, 0.772, 20.254]]}}], "notes_on_the_results": {"notes": ["in cells 1 and 2 the two interfaces together are rich in the semiconductor's anions, as the search could choose among a face's endings and add atoms; a real contact with fewer to draw on could have another barrier", "the search could add or remove atoms at the chemical potentials given, as if from a reservoir, and the interface energy includes what that gained; had the two crystals been their only source, with pure elements left over, the same cells would give 0.60 J/m², or less if those elements reacted in turn"]}, "run_times": ["structure search with the learned potential PET-MAD, 4 runs (115 to 145 atoms): 466 to 661 s each on 16 vCPUs (AMD EPYC).", "r²SCAN relaxation in our DFT code, 2 runs (125 to 145 atoms): 69 to 81 s each on 16 vCPUs (AMD EPYC, Intel Xeon).", "r²SCAN single point in our DFT code (125 atoms): 171 s on 16 vCPUs (AMD EPYC).", "r²SCAN single point in our DFT code (145 atoms): 101 s on 16 vCPUs (Intel Xeon)."]}